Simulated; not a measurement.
{"series": "Ions by the loss of X from W(NH2)X, in the gas", "what_changes": "the ligand X", "about": "These values are gathered from the members' own records, and the series may have further members that aren't given here. A pair of members is compared in the methods that have both. The methods disagree on it if two put it in opposite orders, each by more than any stated margin, and it's otherwise too close to tell if one is within that margin. Signs are counted likewise. A percentage is null where the mean size is within the margin. Agreement between methods doesn't show that they're right.", "quantities": [{"quantity": "the threshold at 0 K of dissociative attachment, with the electron on what is lost, in eV", "methods_and_checks": ["A threshold is the least energy that an electron has to bring for the parts at rest, with no barrier or resonance calculated, and a negative one means that the step gives out energy. Single points in PySCF, in a triple-zeta basis with diffuse functions (quadruple zeta for CCSD(T)), on ωB97X-D3(BJ) structures, with a shared spin–orbit shift and, unless the value is vertical, zero-point energy. A member may never have been made. Each ion has the lowest form that any start reached. Other isomers weren't searched for, and may lie lower. Thresholds of attachment aren't checked against measurements."], "members": [{"member": "e⁻ + WF(NH2) → W(NH2) + F⁻ (X = F)", "note": "The methods disagree on the spin of WF(NH2): the quintet is lower in PBE0-D3(BJ) and r²SCAN-D4, by up to 0.37 eV. The relaxed WF(NH2) is taken as the triplet in every method. The methods disagree on the spin of WF(NH2): the singlet is lower in r²SCAN-D4, by up to 0.10 eV. The relaxed WF(NH2) is taken as the triplet in every method. Its own record has more doubts.", "ωB97M-V": 2.8, "PBE0-D3(BJ)": 2.74, "r²SCAN-D4": 2.83, "B2GP-PLYP-D3(BJ)": 2.78, "CCSD(T)": 2.64}, {"member": "e⁻ + WCl(NH2) → W(NH2) + Cl⁻ (X = Cl)", "note": "The methods disagree on the spin of W(NH2): the sextet is lower in PBE0-D3(BJ) and r²SCAN-D4, by up to 0.19 eV. The relaxed W(NH2) is taken as the quartet in every method. The triplet of WCl(NH2) lies too close to its quintet to be sure of its spin.", "ωB97M-V": 0.92, "PBE0-D3(BJ)": 1.32, "r²SCAN-D4": 1.44, "B2GP-PLYP-D3(BJ)": 1.11, "CCSD(T)": 0.99}, {"member": "e⁻ + W(NH2)2 → W(NH2) + NH2⁻ (X = NH2, amido)", "note": "The methods disagree on the spin of W(NH2)2: the triplet is lower in ωB97M-V, by up to 0.04 eV. The relaxed W(NH2)2 is taken as the quintet in every method. The methods disagree on the spin of W(NH2): the sextet is lower in PBE0-D3(BJ) and r²SCAN-D4, by up to 0.19 eV. The relaxed W(NH2) is taken as the quartet in every method.", "ωB97M-V": 3.17, "PBE0-D3(BJ)": 3.59, "r²SCAN-D4": 3.67, "B2GP-PLYP-D3(BJ)": 3.32, "CCSD(T)": 3.16}], "agreement": {"margin": 0.05, "all methods": {"on_each_member's_sign": {"agree": 3, "disagree": 0}, "on_each_pair's_order": {"agree": 3, "disagree": 0}}, "PBE0-D3(BJ) against ωB97M-V": {"on_each_member's_sign": {"agree": 3, "disagree": 0}, "on_each_pair's_order": {"agree": 3, "disagree": 0}, "mean_difference": 0.253, "mean_absolute_difference_as_percent_of_the_mean_size": 12.8, "mean_absolute_difference_in_changes_between_members_as_percent_of_their_mean_size": 21.3}, "r²SCAN-D4 against ωB97M-V": {"on_each_member's_sign": {"agree": 3, "disagree": 0}, "on_each_pair's_order": {"agree": 3, "disagree": 0}, "mean_difference": 0.35, "mean_absolute_difference_as_percent_of_the_mean_size": 15.2, "mean_absolute_difference_in_changes_between_members_as_percent_of_their_mean_size": 21.8}, "B2GP-PLYP-D3(BJ) against ωB97M-V": {"on_each_member's_sign": {"agree": 3, "disagree": 0}, "on_each_pair's_order": {"agree": 3, "disagree": 0}, "mean_difference": 0.107, "mean_absolute_difference_as_percent_of_the_mean_size": 5.2, "mean_absolute_difference_in_changes_between_members_as_percent_of_their_mean_size": 9.3}, "CCSD(T) against ωB97M-V": {"on_each_member's_sign": {"agree": 3, "disagree": 0}, "on_each_pair's_order": {"agree": 3, "disagree": 0}, "mean_difference": -0.0333, "mean_absolute_difference_as_percent_of_the_mean_size": 3.5, "mean_absolute_difference_in_changes_between_members_as_percent_of_their_mean_size": 10.2}}}, {"quantity": "the threshold at 0 K of dissociative ionisation, in eV", "methods_and_checks": ["A threshold is the least energy that an electron has to bring for the parts at rest, with no barrier or resonance calculated, and a negative one means that the step gives out energy. Single points in PySCF, in a triple-zeta basis with diffuse functions (quadruple zeta for CCSD(T)), on ωB97X-D3(BJ) structures, with a shared spin–orbit shift and, unless the value is vertical, zero-point energy. A member may never have been made. Each ion has the lowest form that any start reached. Other isomers weren't searched for, and may lie lower. The check that follows covers only the members that are marked as within it. On 16 measured thresholds of dissociative ionisation (of halomethanes, three hydrides and three carbonyls), ωB97M-V is off by a mean of 0.25 eV (2.1%), which passes the limit of 3% that was set beforehand, as do its trends."], "members": [{"member": "e⁻ + WF(NH2) → W(NH2)⁺ + F + 2 e⁻ (X = F)", "note": "The methods disagree on the spin of WF(NH2): the quintet is lower in PBE0-D3(BJ) and r²SCAN-D4, by up to 0.37 eV. The relaxed WF(NH2) is taken as the triplet in every method. The methods disagree on the spin of WF(NH2): the singlet is lower in r²SCAN-D4, by up to 0.10 eV. The relaxed WF(NH2) is taken as the triplet in every method.", "ωB97M-V": 13.11, "PBE0-D3(BJ)": 12.57, "r²SCAN-D4": 12.6, "B2GP-PLYP-D3(BJ)": 12.96, "CCSD(T)": 12.88}, {"member": "e⁻ + WCl(NH2) → W(NH2)⁺ + Cl + 2 e⁻ (X = Cl)", "note": "The triplet of WCl(NH2) lies too close to its quintet to be sure of its spin.", "ωB97M-V": 11.49, "PBE0-D3(BJ)": 11.44, "r²SCAN-D4": 11.49, "B2GP-PLYP-D3(BJ)": 11.45, "CCSD(T)": 11.41}, {"member": "e⁻ + W(NH2)2 → W(NH2)⁺ + NH2 + 2 e⁻ (X = NH2, amido)", "note": "The methods disagree on the spin of W(NH2)2: the triplet is lower in ωB97M-V, by up to 0.04 eV. The relaxed W(NH2)2 is taken as the quintet in every method.", "ωB97M-V": 10.82, "PBE0-D3(BJ)": 10.74, "r²SCAN-D4": 10.68, "B2GP-PLYP-D3(BJ)": 10.79, "CCSD(T)": 10.78}], "agreement": {"margin": 0.05, "all methods": {"on_each_member's_sign": {"agree": 3, "disagree": 0}, "on_each_pair's_order": {"agree": 3, "disagree": 0}}, "PBE0-D3(BJ) against ωB97M-V": {"on_each_member's_sign": {"agree": 3, "disagree": 0}, "on_each_pair's_order": {"agree": 3, "disagree": 0}, "mean_difference": -0.223, "mean_absolute_difference_as_percent_of_the_mean_size": 1.9, "mean_absolute_difference_in_changes_between_members_as_percent_of_their_mean_size": 21.4}, "r²SCAN-D4 against ωB97M-V": {"on_each_member's_sign": {"agree": 3, "disagree": 0}, "on_each_pair's_order": {"agree": 3, "disagree": 0}, "mean_difference": -0.217, "mean_absolute_difference_as_percent_of_the_mean_size": 1.8, "mean_absolute_difference_in_changes_between_members_as_percent_of_their_mean_size": 22.3}, "B2GP-PLYP-D3(BJ) against ωB97M-V": {"on_each_member's_sign": {"agree": 3, "disagree": 0}, "on_each_pair's_order": {"agree": 3, "disagree": 0}, "mean_difference": -0.0733, "mean_absolute_difference_as_percent_of_the_mean_size": 0.6, "mean_absolute_difference_in_changes_between_members_as_percent_of_their_mean_size": 5.2}, "CCSD(T) against ωB97M-V": {"on_each_member's_sign": {"agree": 3, "disagree": 0}, "on_each_pair's_order": {"agree": 3, "disagree": 0}, "mean_difference": -0.117, "mean_absolute_difference_as_percent_of_the_mean_size": 1.0, "mean_absolute_difference_in_changes_between_members_as_percent_of_their_mean_size": 8.3}}}, {"quantity": "the threshold at 0 K of dissociative attachment, with the electron on what remains, in eV", "methods_and_checks": ["A threshold is the least energy that an electron has to bring for the parts at rest, with no barrier or resonance calculated, and a negative one means that the step gives out energy. Single points in PySCF, in a triple-zeta basis with diffuse functions (quadruple zeta for CCSD(T)), on ωB97X-D3(BJ) structures, with a shared spin–orbit shift and, unless the value is vertical, zero-point energy. A member may never have been made. Each ion has the lowest form that any start reached. Other isomers weren't searched for, and may lie lower. Thresholds of attachment aren't checked against measurements."], "members": [{"member": "e⁻ + WF(NH2) → W(NH2)⁻ + F (X = F)", "note": "The methods disagree on the spin of WF(NH2): the quintet is lower in PBE0-D3(BJ) and r²SCAN-D4, by up to 0.37 eV. The relaxed WF(NH2) is taken as the triplet in every method. The methods disagree on the spin of WF(NH2): the singlet is lower in r²SCAN-D4, by up to 0.10 eV. The relaxed WF(NH2) is taken as the triplet in every method.", "ωB97M-V": 5.61, "PBE0-D3(BJ)": 5.36, "r²SCAN-D4": 5.43, "B2GP-PLYP-D3(BJ)": 5.67, "CCSD(T)": 5.39}, {"member": "e⁻ + WCl(NH2) → W(NH2)⁻ + Cl (X = Cl)", "note": "The triplet of WCl(NH2) lies too close to its quintet to be sure of its spin.", "ωB97M-V": 3.99, "PBE0-D3(BJ)": 4.23, "r²SCAN-D4": 4.32, "B2GP-PLYP-D3(BJ)": 4.16, "CCSD(T)": 3.92}, {"member": "e⁻ + W(NH2)2 → W(NH2)⁻ + NH2 (X = NH2, amido)", "note": "The methods disagree on the spin of W(NH2)2: the triplet is lower in ωB97M-V, by up to 0.04 eV. The relaxed W(NH2)2 is taken as the quintet in every method.", "ωB97M-V": 3.32, "PBE0-D3(BJ)": 3.53, "r²SCAN-D4": 3.5, "B2GP-PLYP-D3(BJ)": 3.51, "CCSD(T)": 3.29}], "agreement": {"margin": 0.05, "all methods": {"on_each_member's_sign": {"agree": 3, "disagree": 0}, "on_each_pair's_order": {"agree": 3, "disagree": 0}}, "PBE0-D3(BJ) against ωB97M-V": {"on_each_member's_sign": {"agree": 3, "disagree": 0}, "on_each_pair's_order": {"agree": 3, "disagree": 0}, "mean_difference": 0.0667, "mean_absolute_difference_as_percent_of_the_mean_size": 5.4, "mean_absolute_difference_in_changes_between_members_as_percent_of_their_mean_size": 21.4}, "r²SCAN-D4 against ωB97M-V": {"on_each_member's_sign": {"agree": 3, "disagree": 0}, "on_each_pair's_order": {"agree": 3, "disagree": 0}, "mean_difference": 0.11, "mean_absolute_difference_as_percent_of_the_mean_size": 5.3, "mean_absolute_difference_in_changes_between_members_as_percent_of_their_mean_size": 22.3}, "B2GP-PLYP-D3(BJ) against ωB97M-V": {"on_each_member's_sign": {"agree": 3, "disagree": 0}, "on_each_pair's_order": {"agree": 3, "disagree": 0}, "mean_difference": 0.14, "mean_absolute_difference_as_percent_of_the_mean_size": 3.3, "mean_absolute_difference_in_changes_between_members_as_percent_of_their_mean_size": 5.7}, "CCSD(T) against ωB97M-V": {"on_each_member's_sign": {"agree": 3, "disagree": 0}, "on_each_pair's_order": {"agree": 3, "disagree": 0}, "mean_difference": -0.107, "mean_absolute_difference_as_percent_of_the_mean_size": 2.5, "mean_absolute_difference_in_changes_between_members_as_percent_of_their_mean_size": 8.3}}}]}